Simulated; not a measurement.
{"formula": "Ti2GaSi3", "space_group": "Amm2", "property": "plasma frequency and Fermi velocity", "method": {"name": "r²SCAN", "program": "The DFT code and BoltzTraP2 26.3.1", "known_error": "In our tests on 28 metals, its plasma frequencies missed the measured ones by 13% in the median and were mostly too high, most of all in the magnets Fe and FeSn, at 1.7 and 2.6 times the measured."}, "notes": ["BoltzTraP2 interpolated the bands from 384 irreducible k-points. The sums over the Fermi surface are at 300 K, without spin–orbit coupling. The plasma frequency is Drude's, unscreened. All electrons are taken to have one mean free path λ, which isn't calculated. Correlations that make electrons heavier are left out."], "structure": {"cell": {"a": 3.59, "b": 3.579, "c": 13.599}, "sites": [["Ti", "2a", 0, 0, 0], ["Ti", "2b", 0.5, 0, 0.197], ["Ga", "2a", 0, 0, 0.3471], ["Si", "2a", 0, 0, 0.6576], ["Si", "2b", 0.5, 0, 0.5396], ["Si", "2b", 0.5, 0, 0.8504]], "relaxed_in": "r²SCAN", "starting_structure": "a calculated one, made by putting other elements into a structure from the Materials Project or the Crystallography Open Database and relaxing it with the learned potential PET-OMat"}, "values": {"plasma_frequency_eV": 3.5, "rms_fermi_velocity_1e5_m_per_s": 4.59, "resistivity_times_mean_free_path_1e-16_ohm_m2": 21.2, "lowest_plasma_frequency_eV": 2.7, "highest_plasma_frequency_eV": 4.52, "resistivity_times_mean_free_path_along_best_axis_1e-16_ohm_m2": 14.4, "resistivity_times_mean_free_path_along_worst_axis_1e-16_ohm_m2": 29.5}, "ground_state": {"method": "r²SCAN", "program": "dft", "energy_above_hull_meV_per_atom": 10, "magnetic_order": "none"}, "notes_on_the_results": {"notes": ["The plasma frequency is 4.52 eV along b, 3.00 along a and 2.70 along c, with a root mean square of 3.50. On their own k-mesh, these sums have 0.32 states per eV and atom at the Fermi level.", "The resistivity times λ is 14.4 × 10⁻¹⁶ Ω m² along b, 26.1 along a and 29.5 along c, with a harmonic mean of 21.2."]}, "run_times": {"this_property": ["r²SCAN single point with band energies, 2 runs (6 atoms, 540 k-points): 15 s (bands at 170 k-points) and 21 s (bands at 320 k-points) on 4 vCPUs (AMD EPYC).", "r²SCAN single point with band energies (6 atoms, 540 k-points, bands at 384 k-points): 8 s on 16 vCPUs (AMD EPYC).", "BoltzTraP2, band interpolation and Boltzmann transport, 2 runs (6 atoms, 4 bands): 5 s (170 irreducible k-points) and 6 s (384 irreducible k-points) on 4 vCPUs (AMD EPYC).", "Together these used 5.3 vCPU-minutes."]}}